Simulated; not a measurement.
{"material": "Fe(110) on Y₂O₃(110) (bixbyite structure)", "family": "metal films on oxides and halides", "design": {"metal": "Fe(110)", "substrate": "Y2O3(110)"}, "interface": "Fe(110) on Y₂O₃(110) (bixbyite structure)", "metal_structure": "bcc", "model": "A clean film on a clean face, at 0 K. It is strained to a common cell with at least six of its atoms to a layer, and never to a smaller one or a multiple of that, even where the two lattices match, so it usually meets the face at many different sites. The work of adhesion is the work to part them, or twice the metal's surface energy if that is less. The contact angle follows from it by the Young–Dupré equation.", "method": "r²SCAN+rVV10 with PAW at 450 eV, in the DFT code. The learned potential PET-MAD searched for the face's reconstruction and the film's placing, and DFT relaxed the lowest that it found, with the ceramic's lower half held and the film's outer layers rigid. There is no dipole correction. Each material's crystal and surface energy, and an insulator's band edges, were calculated once beforehand, and aren't among this design's timed runs.", "check_against_measurements": {"summary": "The work of adhesion was compared with published wetting, mostly read at second hand (Harding 1970, Ogino 1973, Li 1992, Gladkikh 2015, and others). Nearly all is of liquid drops, whose works were divided by 0.78, the median ratio of the liquids' measured tensions to the calculated surface energies. On 46 pairs, changes were 0.73 J/m² off, against 0.84 for predicting none, but changes of substrate alone were no better than predicting none, and Fe, Co and Ni on silica came out about 1 J/m² too low. So the least change is supported only for a change of metal. A single contact angle, fitted to all pairs, does better, at 0.60. Pairs that reacted in the laboratory were left out, though some are allowed here, such as Ti on MgO. The angle was not scored, and the height and the barrier are unchecked. Three pairs that were found later, on Y₂O₃ and BaTiO₃, were missed by 0.4 to 0.6 J/m², and leave those figures nearly as they are. Only 16 of the listed crystals were compared, so the rest are unchecked, as are films of Sb, Bi and compounds.", "properties": {"work of adhesion": {"bar": "missed, with an error in a change of 0.73 J/m² where at most 0.45 was allowed, and 73% of signs right where 80% were needed", "least_change_taken_as_resolved": "0.8 J/m²"}}, "failed": {"a work of adhesion's change between two substrates": "an error in a change of 0.68 J/m², against a bar of 0.45 and 0.60 for predicting no change"}}, "warnings": ["PET-MAD has no spin and distorts iron films, so this placing is little better than random. A defect left in the film can lower the work by about 0.25 J/m².", "The pair was screened for reactions by a potential with no spin, which can miss this metal's."], "work_of_adhesion_J_per_m2": 1.64, "work_to_part_J_per_m2": 1.64, "work_to_part_before_sides_relax_J_per_m2": 2.29, "work_to_part_by_PET_MAD_J_per_m2": 1.23, "given_back_as_sides_relax_J_per_m2": {"film": 0.37, "ceramic": 0.29}, "contact_angle_degrees": 115, "metal_surface_energy_J_per_m2": 2.84, "ceramic_surface_energy_mean_of_both_faces_J_per_m2": 1.51, "first_layer_above_highest_ceramic_atom_angstrom": 2.05, "first_layer_to_nearest_ceramic_atom": {"Fe–O": {"least_angstrom": 1.95, "mean_angstrom": 2.77, "film_atoms": 14, "film_atoms_near_the_least": 5, "near_means_within_angstrom": 0.35}, "Fe–Y": {"least_angstrom": 2.72, "mean_angstrom": 3.1, "film_atoms": 14, "film_atoms_near_the_least": 7, "near_means_within_angstrom": 0.35}}, "in_the_top_angstrom_of_a_cell_of_the_bare_face": "6 O and 4 Y", "area_angstrom2": 79.2, "film_principal_strains": [0.0387, -0.0549], "angle_as_laid_between_film_shortest_in_plane_bond_and_face_shortest_repeat_degrees": 14.4, "k_mesh": [3, 3, 1], "electron_barrier_with_HSE06_edges_eV": 2.13, "ceramic_HSE06_gap_on_its_mesh_eV": 5.69, "barrier_range_over_the_middle_atoms_eV": 0.37, "barrier_definition": "The bulk's HSE06 conduction edge, lined up on the electrostatic potential at the slab's middle atoms, less the slab's r²SCAN+rVV10 Fermi level. The range is the span of those atoms' line-ups. That span is between single sites of a thin, relaxed slab, and isn't the mean's error. In 173 test designs the innermost atoms alone moved the mean by at most about 0.25 eV.", "bulk_HSE06_and_r2SCAN_edges_seconds_on_16_CPUs": 275, "structure_relaxed_by_PET_MAD": {"cell_angstrom": [[-3.055, 8.641, 0.0], [-9.165, 0.0, 0.0], [0.0, 0.0, 32.245]], "elements": ["O", "Y", "O", "O", "Y", "Y", "O", "O", "Y", "O", "Y", "O", "O", "O", "Y", "Y", "O", "O", "O", "Y", "O", "Y", "O", "O", "Y", "Y", "O", "O", "Y", "O", "Y", "O", "O", "O", "Y", "Y", "O", "O", "O", "Y", "O", "Y", "O", "O", "Y", "Y", "O", "O", "Y", "O", "Y", "O", "O", "O", "Y", "Y", "O", "O", "O", "Y", "O", "Y", "O", "O", "Y", "Y", "O", "O", "Y", "O", "Y", "O", "O", "O", "Y", "Y", "O", "O", "O", "Y", "Fe", "Fe", "Fe", "Fe", "Fe", "Fe", "Fe", "Fe", "Fe", "Fe", "Fe", "Fe", "Fe", "Fe", "Fe", "Fe", "Fe", "Fe", "Fe", "Fe", "Fe", "Fe", "Fe", "Fe", "Fe", "Fe", "Fe", "Fe", "Fe", "Fe", "Fe", "Fe", "Fe", "Fe", "Fe", "Fe", "Fe", "Fe", "Fe", "Fe", "Fe", "Fe", "Fe", "Fe", "Fe", "Fe", "Fe", "Fe", "Fe", "Fe", "Fe", "Fe", "Fe", "Fe", "Fe", "Fe"], "positions_angstrom": [[-3.92, 4.39, 5.5], [-7.374, 8.434, 5.7], [-6.876, 6.312, 5.565], [-9.703, 2.736, 5.732], [-4.6, 6.423, 5.876], [-7.662, 2.129, 5.909], [-5.504, 1.663, 5.784], [-2.401, 6.682, 6.081], [-1.822, 4.477, 6.059], [-5.33, 8.624, 6.123], [-4.784, 3.307, 7.224], [-8.303, 0.817, 7.447], [-8.297, 7.821, 7.514], [-7.094, 3.423, 7.501], [-7.466, 5.655, 7.609], [-1.335, 1.385, 7.526], [-9.658, 5.267, 7.75], [-5.146, 5.54, 7.792], [-2.595, 3.245, 7.749], [-10.524, 7.386, 7.859], [-2.322, 0.101, 9.156], [-7.428, 2.013, 9.287], [-5.114, 2.201, 9.238], [-2.597, 6.333, 9.424], [-4.58, 0.002, 9.524], [-1.542, 4.313, 9.504], [-9.64, 2.306, 9.548], [-7.107, 6.431, 9.734], [-4.792, 6.62, 9.734], [-9.907, 8.563, 9.817], [-1.72, 1.218, 11.097], [-9.642, 5.394, 11.198], [-7.105, 3.055, 11.22], [-2.582, 3.374, 11.29], [-10.891, 7.281, 11.364], [-4.781, 2.96, 11.364], [-5.115, 5.175, 11.445], [-3.914, 0.801, 11.519], [-3.914, 7.835, 11.528], [-7.44, 5.26, 11.606], [-6.96, -0.008, 12.958], [-10.497, 4.186, 12.994], [-0.717, 1.93, 13.002], [-6.838, 6.794, 13.185], [-7.632, 2.152, 13.244], [-4.578, 6.477, 13.232], [-2.333, 6.161, 13.342], [-5.377, 2.38, 13.482], [-4.772, 0.133, 13.493], [-8.308, 4.308, 13.586], [-10.887, 7.689, 14.893], [-5.259, 5.116, 14.97], [-2.189, 3.535, 14.99], [-4.047, 7.772, 15.082], [-1.323, 1.354, 15.062], [-7.453, 5.681, 15.106], [-3.526, 0.925, 15.246], [-8.155, 1.269, 15.3], [-8.694, 7.556, 15.326], [-4.376, 3.08, 15.318], [-8.494, 4.464, 16.746], [-4.399, 6.29, 16.765], [-11.233, 6.471, 16.786], [-5.636, 1.994, 16.906], [-1.559, 4.289, 17.048], [-7.678, 8.614, 17.066], [-6.574, 6.656, 17.067], [-0.978, 2.131, 17.148], [-7.833, 2.318, 17.286], [-3.787, 4.187, 17.294], [-7.822, 5.592, 18.566], [-3.543, 0.978, 18.871], [-4.066, 7.238, 18.802], [-8.744, 7.662, 18.812], [-4.77, 2.919, 18.746], [-10.924, 7.285, 18.877], [-8.196, 0.868, 18.918], [-10.122, 5.098, 19.297], [-6.869, 3.619, 18.938], [-1.364, 0.753, 18.778], [-11.211, 7.199, 21.54], [-13.267, 9.38, 21.292], [-15.599, 8.782, 20.885], [-17.834, 7.902, 20.857], [-12.68, 11.652, 21.07], [-15.093, 11.123, 21.087], [-17.561, 10.39, 21.267], [-20.003, 9.835, 20.878], [-14.481, 13.409, 20.847], [-16.906, 12.907, 21.183], [-19.282, 12.362, 20.885], [-13.554, 7.006, 20.803], [-18.878, 14.768, 21.13], [-21.38, 14.084, 21.03], [-10.409, 5.761, 22.917], [-12.685, 7.955, 22.929], [-14.942, 7.326, 22.82], [-17.363, 6.633, 22.824], [-12.056, 10.363, 22.89], [-14.65, 9.764, 22.917], [-16.833, 8.934, 22.85], [-19.211, 8.613, 22.83], [-14.09, 12.173, 22.847], [-16.44, 11.562, 22.932], [-18.988, 11.04, 22.843], [-15.914, 14.168, 22.763], [-18.402, 13.405, 22.878], [-20.731, 12.78, 22.822], [-11.062, 7.474, 24.727], [-13.026, 9.325, 24.727], [-15.427, 8.708, 24.727], [-17.827, 8.091, 24.727], [-12.59, 11.794, 24.727], [-14.99, 11.177, 24.727], [-17.391, 10.56, 24.727], [-19.791, 9.943, 24.727], [-14.554, 13.646, 24.727], [-16.954, 13.029, 24.727], [-19.355, 12.412, 24.727], [-13.463, 6.857, 24.727], [-18.918, 14.88, 24.727], [-21.318, 14.263, 24.727], [-10.08, 6.548, 26.745], [-12.044, 8.4, 26.745], [-14.445, 7.782, 26.745], [-16.845, 7.165, 26.745], [-11.608, 10.868, 26.745], [-14.008, 10.251, 26.745], [-16.409, 9.634, 26.745], [-18.809, 9.017, 26.745], [-13.572, 12.72, 26.745], [-15.972, 12.103, 26.745], [-18.373, 11.486, 26.745], [-15.536, 14.572, 26.745], [-17.936, 13.954, 26.745], [-20.337, 13.337, 26.745]]}, "structure_relaxed_by_DFT": {"cell_angstrom": [[-3.055, 8.641, 0.0], [-9.165, 0.0, 0.0], [0.0, 0.0, 32.245]], "elements": ["O", "Y", "O", "O", "Y", "Y", "O", "O", "Y", "O", "Y", "O", "O", "O", "Y", "Y", "O", "O", "O", "Y", "O", "Y", "O", "O", "Y", "Y", "O", "O", "Y", "O", "Y", "O", "O", "O", "Y", "Y", "O", "O", "O", "Y", "O", "Y", "O", "O", "Y", "Y", "O", "O", "Y", "O", "Y", "O", "O", "O", "Y", "Y", "O", "O", "O", "Y", "O", "Y", "O", "O", "Y", "Y", "O", "O", "Y", "O", "Y", "O", "O", "O", "Y", "Y", "O", "O", "O", "Y", "Fe", "Fe", "Fe", "Fe", "Fe", "Fe", "Fe", "Fe", "Fe", "Fe", "Fe", "Fe", "Fe", "Fe", "Fe", "Fe", "Fe", "Fe", "Fe", "Fe", "Fe", "Fe", "Fe", "Fe", "Fe", "Fe", "Fe", "Fe", "Fe", "Fe", "Fe", "Fe", "Fe", "Fe", "Fe", "Fe", "Fe", "Fe", "Fe", "Fe", "Fe", "Fe", "Fe", "Fe", "Fe", "Fe", "Fe", "Fe", "Fe", "Fe", "Fe", "Fe", "Fe", "Fe", "Fe", "Fe"], "positions_angstrom": [[-3.92, 4.39, 5.5], [-7.374, 8.434, 5.7], [-6.876, 6.312, 5.565], [-9.703, 2.736, 5.732], [-4.6, 6.423, 5.876], [-7.662, 2.129, 5.909], [-5.504, 1.663, 5.784], [-2.401, 6.682, 6.081], [-1.822, 4.477, 6.059], [-5.33, 8.624, 6.123], [-4.784, 3.307, 7.224], [-8.303, 0.817, 7.447], [-8.297, 7.821, 7.514], [-7.094, 3.423, 7.501], [-7.466, 5.655, 7.609], [-1.335, 1.385, 7.526], [-9.658, 5.267, 7.75], [-5.146, 5.54, 7.792], [-2.595, 3.245, 7.749], [-10.524, 7.386, 7.859], [-2.322, 0.101, 9.156], [-7.428, 2.013, 9.287], [-5.114, 2.201, 9.238], [-2.597, 6.333, 9.424], [-4.58, 0.002, 9.524], [-1.542, 4.313, 9.504], [-9.64, 2.306, 9.548], [-7.107, 6.431, 9.734], [-4.792, 6.62, 9.734], [-9.907, 8.563, 9.817], [-1.72, 1.218, 11.097], [-9.642, 5.394, 11.198], [-7.105, 3.055, 11.22], [-2.582, 3.374, 11.29], [-10.891, 7.281, 11.364], [-4.781, 2.96, 11.364], [-5.115, 5.175, 11.445], [-3.914, 0.801, 11.519], [-3.914, 7.835, 11.528], [-7.44, 5.26, 11.606], [-6.976, 0.007, 12.928], [-10.495, 4.181, 12.993], [-0.725, 1.929, 13.002], [-6.84, 6.801, 13.159], [-7.636, 2.162, 13.247], [-4.583, 6.485, 13.222], [-2.334, 6.158, 13.323], [-5.379, 2.395, 13.474], [-4.784, 0.142, 13.479], [-8.311, 4.316, 13.572], [-10.893, 7.706, 14.861], [-5.258, 5.119, 14.945], [-2.176, 3.533, 14.99], [-4.048, 7.786, 15.039], [-1.325, 1.364, 15.087], [-7.454, 5.695, 15.096], [-3.535, 0.94, 15.181], [-8.158, 1.274, 15.28], [-8.706, 7.56, 15.271], [-4.367, 3.09, 15.327], [-8.44, 4.467, 16.721], [-4.407, 6.314, 16.71], [-11.233, 6.47, 16.726], [-5.65, 2.05, 16.882], [-1.52, 4.288, 17.057], [-7.67, 8.654, 17.014], [-6.577, 6.675, 17.021], [-0.93, 2.137, 17.173], [-7.822, 2.33, 17.261], [-3.782, 4.23, 17.309], [-7.774, 5.615, 18.566], [-3.456, 1.189, 18.454], [-4.093, 7.281, 18.719], [-8.749, 7.703, 18.806], [-4.725, 2.932, 18.754], [-10.946, 7.205, 18.786], [-8.186, 0.807, 18.846], [-9.945, 5.145, 19.138], [-6.902, 3.595, 18.998], [-1.386, 0.826, 18.862], [-11.285, 7.367, 21.548], [-13.25, 9.212, 21.55], [-15.62, 8.573, 21.234], [-17.926, 7.909, 20.781], [-12.831, 11.642, 21.26], [-15.232, 11.029, 21.346], [-17.666, 10.358, 21.47], [-20.089, 9.746, 20.762], [-14.797, 13.498, 21.159], [-17.126, 12.943, 21.406], [-19.447, 12.231, 20.92], [-13.604, 6.789, 20.626], [-19.041, 14.74, 21.4], [-21.595, 14.12, 21.105], [-10.242, 6.362, 23.345], [-12.236, 8.279, 23.44], [-14.627, 7.619, 23.26], [-17.072, 7.056, 23.28], [-11.778, 10.728, 23.247], [-14.224, 10.15, 23.399], [-16.59, 9.474, 23.346], [-19.0, 8.884, 23.185], [-13.775, 12.596, 23.279], [-16.182, 11.974, 23.366], [-18.604, 11.392, 23.332], [-15.746, 14.462, 23.24], [-18.151, 13.822, 23.387], [-20.534, 13.197, 23.22], [-11.259, 7.352, 25.382], [-13.223, 9.204, 25.382], [-15.624, 8.587, 25.382], [-18.024, 7.97, 25.382], [-12.787, 11.673, 25.382], [-15.187, 11.056, 25.382], [-17.588, 10.439, 25.382], [-19.988, 9.821, 25.382], [-14.751, 13.525, 25.382], [-17.151, 12.907, 25.382], [-19.552, 12.29, 25.382], [-13.66, 6.735, 25.382], [-19.115, 14.759, 25.382], [-21.516, 14.142, 25.382], [-10.277, 6.427, 27.4], [-12.241, 8.278, 27.4], [-14.642, 7.661, 27.4], [-17.042, 7.044, 27.4], [-11.805, 10.747, 27.4], [-14.205, 10.13, 27.4], [-16.606, 9.513, 27.4], [-19.006, 8.896, 27.4], [-13.769, 12.599, 27.4], [-16.169, 11.982, 27.4], [-18.57, 11.364, 27.4], [-15.733, 14.45, 27.4], [-18.133, 13.833, 27.4], [-20.534, 13.216, 27.4]]}, "run_times": ["search of a film's placings with PET-MAD (136 atoms): 195 s on 16 vCPUs (AMD EPYC).", "r²SCAN+rVV10 relaxation of a slab (136 atoms): 1,856 s on 60 vCPUs (AMD EPYC).", "r²SCAN+rVV10 relaxation of a slab, 5 runs (56 to 80 atoms): 50 to 782 s each on 16 vCPUs (AMD EPYC, Intel Xeon).", "r²SCAN+rVV10 levels of a slab (136 atoms): 287 s on 60 vCPUs (AMD EPYC)."]}